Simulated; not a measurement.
{"formula": "Cu2HgO4", "space_group": "I4_1/amd", "property": "lattice thermal conductivity", "of": {"temperature_K": 600}, "method": {"name": "the phonons' Boltzmann equation by relaxation times, with three-phonon and isotope scattering, and wave-like tunnelling between branches, on forces from r²SCAN", "program": "The DFT code and phono3py 4.13, with our own scripts for the force constants", "known_error": "In our tests near 300 K, some in PBEsol, crystals that were too anharmonic for this method or had imaginary modes came out at 0.3 to 4 times the measured value."}, "notes": ["The crystal is taken as perfectly ordered, and any mixing of its elements on one kind of site, as in a solid solution, would usually lower the conductivity, and greatly if their masses differ widely.", "Wavevectors q are in the reciprocal axes of the conventional cell.", "The values leave out spin–orbit coupling.", "The remaining notes are on the crystal's structure and ground state.", "r²SCAN binds monovalent Cu in oxides too weakly against divalent Cu and the metal, by about 0.1 eV for each Cu atom in our test against measurement. So it makes Cu₂O unstable against CuO and Cu, though the real one is stable.", "In our tests on oxides and fluorides of Cu or Ag that is beyond divalent, the gap in r²SCAN was typically 45 to 65% narrower than HSE06's, which may itself be too wide."], "caution": "Some of these results are doubtful; see the notes after them.", "structure": {"origin_choice": 2, "cell": {"a": 5.452, "c": 11.724}, "sites": [["Cu", "8c", 0, 0, 0], ["Hg", "4b", 0, 0.25, 0.375], ["O", "16h", 0, 0.0283, 0.7651]], "relaxed_in": "r²SCAN", "starting_structure": "a guess, made by putting other elements into another crystal's structure, and relaxing or resizing it with learned potentials"}, "values": {"conductivity_W_per_m_K": null}, "ground_state": {"method": "r²SCAN", "program": "dft", "energy_above_hull_meV_per_atom": 40, "magnetic_order": "none"}, "notes_on_the_results": {"notes": ["The conductivity isn't settled, since the fitted force constants give imaginary phonons, among them one of 7i cm⁻¹ at q = (1/6, 0, 0) (in the Brillouin zone of I4_1/amd), moving the atoms mostly perpendicular to c, with 49% of its kinetic energy on Cu, 26% on O and 25% on Hg, which may be the fit's error or a real instability.", "With the imaginary modes simply left out, phono3py gives 4.7 W/(m K) at 600 K, as a mean over directions, with principal values from 0.42 to 6.9. That is by relaxation times and tunnelling, and without four-phonon scattering. It may be far off, and counts as no value. In our test in DFT, five real crystals with modes of up to 110i cm⁻¹ came out at 0.3 to 1.9 times their measured conductivities.", "A separate calculation of its harmonic spectrum, by frozen waves, found no imaginary mode at its own wavevectors.", "The remaining notes are on the crystal's structure and ground state.", "Another structure of this formula, one built by analogy with a form of Cu₂CdO₄, in space group I4_1/a, lies 40 meV per atom below the crystal."]}, "run_times": {"this_property": ["Drawing of randomly displaced supercells: 1 s on 4 vCPUs (AMD EPYC).", "r²SCAN single point, 70 runs: from 13 s (42 atoms, 18 k-points) to 52 s (70 atoms, 24 k-points) on 16 vCPUs (AMD EPYC), summing to 27 min.", "r²SCAN single point, 6 runs (42 atoms): from 22 s (9 k-points) to 29 s (12 k-points) on 4 vCPUs (AMD EPYC), summing to 2.6 min.", "r²SCAN DFPT permittivity and Born charges with their ground state (14 atoms, 147 k-points, further k-points of its own for the field's response): 20 s on 16 vCPUs (AMD EPYC).", "phono3py, harmonic phonons, after a fit of force constants to given forces (14 atoms, 486 q-points): 35 s on 16 vCPUs (AMD EPYC).", "phono3py, phonon Boltzmann transport by relaxation times with three-phonon scattering, after a fit of force constants to given forces (14 atoms, 486 q-points): 77 s on 16 vCPUs (AMD EPYC).", "Together these used 7.9 vCPU-hours."]}}